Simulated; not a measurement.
{"formula": "CeZrV2O6", "space_group": "R3", "property": "refractive index and optical absorption", "method": {"name": "r²SCAN+U by independent particles, moved to HSE06's gap, without excitons, local fields, phonons or spin–orbit coupling", "program": "dft", "known_error": "We have no test on magnets, and in our tests on 54 other crystals with direct gaps over 1.2 eV, it missed the refractive index measured below the gap by 3% on average."}, "notes": ["Spin–orbit coupling, which is left out, splits a partly filled f shell, and may change the gap and this spectrum markedly.", "HSE06 can hold up moments and open a false gap in a compound that is really a metal, as many with one d electron or a mixed valence are.", "The onsets share the error of HSE06's gap. In our tests on 44 magnetic insulators of 3d metals, HSE06 missed the measured gap, mostly an edge of absorption, by 0.7 eV on average, and was usually too wide.", "The remaining notes are on the crystal's structure and ground state.", "In our tests on oxides, the gap in r²SCAN with a U missed measured ones by 0.5 eV on average, and was about as often too wide as too narrow.", "r²SCAN+U can choose the wrong magnetic order, or give one to a crystal that really has none."], "caution": "Some of these results are doubtful; see the notes after them.", "values": {"refractive_index_at_long_wavelengths": 2.27, "electronic_permittivity": 5.16, "refractive_index_at_589_nm": 2.32, "refractive_index_at_589_nm_by_polarisation": {"across c": 2.51, "along c": 1.94}, "birefringence_at_long_wavelengths": 0.032, "birefringence_at_589_nm": 0.572, "abbe_number": null, "onset_of_direct_absorption_at_1_per_μm_eV": 2.03, "onset_above_band_gap_eV": 0.03, "onset_of_direct_absorption_at_10_per_μm_eV": 2.05, "direct_absorption_at_589_nm_per_μm": 5.2, "efficiency_of_an_ideal_solar_cell_0.5_μm_thick_by_direct_absorption_percent": 14.2}, "structure": {"cell": {"a": 5.428, "c": 14.36}, "sites": [["Ce", "3a", 0, 0, 0], ["Zr", "3a", 0, 0, 0.4813], ["V", "3a", 0, 0, 0.2732], ["V", "3a", 0, 0, 0.7781], ["O", "9b", 0.0148, 0.3133, 0.8654], ["O", "9b", 0.0188, 0.5982, 0.0414]], "relaxed_in": "r²SCAN+U (U = 1 eV on Ce and 1 eV on V)", "starting_structure": "a calculated one from the Alexandria database"}, "ground_state": {"method": "r²SCAN+U", "program": "dft", "energy_above_hull_meV_per_atom": 66, "magnetic_order": "antiferromagnetic"}, "notes_on_the_results": {"notes": ["Every transition is moved up by 1.42 eV, which makes the least direct gap 2.03 eV, as in HSE06. The band gap in HSE06 is 2.00 eV, and without phonons nothing is absorbed between the two.", "The transition across r²SCAN+U's least direct gap is forbidden or nearly so: its Kane energy 2|p|²/m is under 0.01 eV. No transition at that point up to 3.0 eV higher has a mean Kane energy of 1 eV. But absorption is strong just above that gap, so the transition across the least direct gap doesn't describe the edge.", "Up to 9 eV, the mean ε₂, smoothed by 0.1 eV, has peaks of 5.3 at 2.5 eV, 0.48 at 3.0 eV and 2.6 at 4.4 eV.", "Light of 589 nm lies above the direct gap, so the index there is the real part of a complex one, which we haven't tested and which can change fast with the wavelength. The mean index doesn't rise from 656 nm to 486, where it is 2.53 and 1.89, so it has no Abbe number.", "The mean indices, the absorption, its onsets and the efficiency are from n and k averaged over the three principal polarisations, whose permittivities are the eigenvalues of the complex tensor. The electronic permittivity is the mean of those eigenvalues in the static limit, and so needn't be the mean index squared. At 589 nm the three polarisations have indices of 1.94, 2.51 and 2.51, and coefficients 4πk/λ of 14, 0.81 and 0.81 per μm. Where the polarisations differ much, a real film or powder can be far from their mean, depending on its grains' size and orientation.", "Sunlight (AM1.5G) offers 14.5 mA/cm² above the band gap of 2.00 eV, of which a film 500 nm thick on a mirror, with no reflection at its front, absorbs 9.1. With only the radiative loss of a perfect absorber with that gap, a film's efficiency would be 14.2%. That is as uncertain as the absorption near the edge.", "The shift exceeds the gap that it corrects, so the strength of the absorption near the edge is uncertain. Where that absorption is strong, the index is uncertain too, even at long wavelengths. In a magnet one shift for all transitions is crude, and those within an ion's own shell, which colour many such crystals, are missing. r²SCAN+U misplaces the f levels of Ce, so the transitions from or to them are unreliable.", "The remaining notes are on the crystal's structure and ground state.", "Against the structure on which the magnetic orders were first compared, the lowest one's relaxation shifts atoms by up to 0.11 Å."]}, "run_times": {"this_property": ["HSE06 single point with band energies (20 atoms, 32 k-points, bands at 1 k-point, spin-polarised): 9.0 min on 16 vCPUs (Intel Xeon).", "r²SCAN+U single point with independent-particle optics, 2 runs (20 atoms, 196 k-points, spin-polarised): 4.0 min (1 k-point for the optics, 80 empty bands) and 30 min (110 empty bands, k·p interpolation between the k-points) on 16 vCPUs (Intel Xeon).", "Together these used 12 vCPU-hours."]}}